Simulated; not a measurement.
{"material": "amorphous BeO on monolayer MoTe₂", "family": "amorphous insulators on monolayer channels", "design": {"channel": "MoTe2", "host": "Be", "guest": null, "share": 0.2, "nitrogen": 0}, "what": "one periodic stack of amorphous BeO and monolayer MoTe₂, with two interfaces", "formula": "Be104Mo12H8O108Te24", "method": "A stack is periodic, with one perfect trigonal prismatic sheet of 12 formula units between the two faces of a film of the insulator. The film was melted and quenched alone by the learned potential PET-MAD, with every mass set to 25 u, and four hydrogens on each face, which extra anions balance (two H₂O in an oxide). Restraints kept it within 21 Å, the anions apart, and each hydrogen on an anion near its face. That potential, with D3's dispersion, laid the sheet on the film and set the stack's height. Then r²SCAN+rVV10 relaxed its atoms for up to about eight steps at Γ, and r²SCAN at one other k-point lined up the sheet and the film's middle by the potentials at their atoms. The insulator's edges are medians over 6 cells of the glass alone, which PET-MAD quenched and r²SCAN relaxed. They are from PBE0 with 1/ε∞ of exact exchange, in one snapshot of PET-MAD's zero-point and 300 K vibrations. The sheet is cut from the 2H crystal, as r²SCAN+rVV10 relaxes that. Its edges are the free sheet's in HSE06, each moved as spin–orbit coupling moves r²SCAN's. The code is our DFT code, but for the crystal, the spin–orbit shifts and the glass's ε∞, which are VASP's.", "check_against_measurements": {"summary": "This method failed its check, against 20 barriers for holes by photoemission on MoS₂ and WS₂ of one or more layers. A change of insulator was 1.31 eV off (root mean square), where 0.5 was allowed and predicting no change gives 1.28. The values were 1.0 eV off, and the worst, one each of TiO₂ and ZnO, 2.5 eV. Three changes of channel on silica were 0.95 eV off, against 0.57. Six conduction edges by internal photoemission were from 0.4 eV too low to 1.4 eV too high. These figures are from before hydrogen was tethered to the anions in the melt. The channel's gap, which the barrier for electrons subtracts, is unchecked, as are the density, the permittivity and the bonds.", "properties": {}}, "caveats": ["The barriers rest on the dipoles of the film's faces, which the potential and the assumed amount of hydrogen set, and the standard errors leave that out. The potential feels no long-range field, and nothing keeps a film unpolarised. So a stack's barriers are for the film's middle, between faces whose own can differ by 2 eV. An insulator that is grown on a sheet may meet it quite differently, and its screening of the sheet's gap isn't included.", "A stack has a gap if r²SCAN gives it over 0.3 eV at its one k-point. The others are averaged in, and the mean is unsound if they are the majority.", "By our own rule, a cell is partly crystallised if its cations' strongest Bragg peak is over half a perfect crystal's. Glassy ones have 0.15 to 0.4 of it, and some lie between.", "The hybrid's gaps of these glasses can miss those of real films by about 2 eV either way. Silica's is 9.9 eV against a measured 8.9 (Afanas'ev and Stesmans, 2000).", "The quick quench leaves defects in some films, such as molecules of water, or silicon with under four anions."], "this_stack": {"electron_barrier_ev": 3.549, "hole_barrier_ev": 3.413, "r2scan_gap_at_one_k_point_ev": 1.511}, "mean_of_all_stacks": {"electron_barrier_ev": 3.506, "hole_barrier_ev": 3.456, "percent_with_a_gap": 100.0}, "partly_crystallised": false, "strongest_bragg_peak_of_the_cations": 0.137, "closest_pair_across_without_hydrogen": {"atoms": "Te–O", "angstrom": 3.01}, "hydrogens_on_no_anion": 0, "oxygens_with_two_or_more_hydrogens": 0, "quench_ps": 15.0, "structure_from_learned_potential": {"lattice_angstrom": [[12.271, 0.0, 0.0], [-6.135, 10.627, 0.0], [0.0, 0.0, 24.478]], "sites_fractional": [["Mo", 0.1319, 0.6454, 0.0618], ["Te", 0.7973, 0.3121, 0.9882], ["Te", 0.7985, 0.3124, 0.1356], ["Mo", 0.299, 0.9795, 0.0629], ["Te", 0.9631, 0.6442, 0.9902], ["Te", 0.9653, 0.6451, 0.1355], ["Mo", 0.1334, 0.1475, 0.0638], ["Te", 0.7985, 0.8133, 0.9903], ["Te", 0.7999, 0.8135, 0.1369], ["Mo", 0.2967, 0.4775, 0.0635], ["Te", 0.9664, 0.1456, 0.9894], ["Te", 0.9653, 0.1476, 0.1361], ["Mo", 0.4637, 0.8126, 0.0632], ["Te", 0.1325, 0.4784, 0.9883], ["Te", 0.1284, 0.4782, 0.1353], ["Mo", 0.4649, 0.3125, 0.063], ["Te", 0.1334, 0.9821, 0.9906], ["Te", 0.1322, 0.9787, 0.1362], ["Mo", 0.6322, 0.6463, 0.064], ["Te", 0.2984, 0.3124, 0.9894], ["Te", 0.3002, 0.3135, 0.1371], ["Mo", 0.7987, 0.9797, 0.0634], ["Te", 0.4631, 0.644, 0.9916], ["Te", 0.4647, 0.6465, 0.1366], ["Mo", 0.6316, 0.1459, 0.0624], ["Te", 0.2986, 0.8131, 0.9886], ["Te", 0.296, 0.8111, 0.1357], ["Mo", 0.7972, 0.478, 0.0627], ["Te", 0.465, 0.146, 0.989], ["Te", 0.4652, 0.1456, 0.1365], ["Mo", 0.9656, 0.8133, 0.0631], ["Te", 0.6305, 0.4798, 0.9895], ["Te", 0.6323, 0.4789, 0.1363], ["Mo", 0.9645, 0.3128, 0.0617], ["Te", 0.6317, 0.9777, 0.9897], ["Te", 0.6309, 0.9794, 0.1363], ["O", 0.9978, 0.7179, 0.2677], ["Be", 0.1361, 0.2069, 0.7087], ["Be", 0.4189, 0.3262, 0.8237], ["O", 0.8713, 0.6639, 0.5599], ["O", 0.4826, 0.0542, 0.8147], ["Be", 0.5955, 0.7279, 0.4973], ["O", 0.6773, 0.8159, 0.7928], ["Be", 0.9009, 0.4186, 0.3176], ["Be", 0.5769, 0.8329, 0.314], ["Be", 0.9859, 0.9274, 0.3765], ["Be", 0.3383, 0.6703, 0.8109], ["O", 0.5877, 0.2002, 0.4819], ["Be", 0.8677, 0.3201, 0.8036], ["O", 0.4417, 0.1611, 0.7289], ["O", 0.3414, 0.9042, 0.7304], ["O", 0.563, 0.1989, 0.374], ["Be", 0.9725, 0.2648, 0.2962], ["Be", 0.5649, 0.5088, 0.7585], ["O", 0.3994, 0.7577, 0.422], ["Be", 0.436, 0.4968, 0.5076], ["O", 0.4382, 0.5755, 0.3796], ["O", 0.2287, 0.5466, 0.3555], ["Be", 0.0609, 0.1153, 0.4409], ["Be", 0.3903, 0.1, 0.3714], ["Be", 0.842, 0.1224, 0.4197], ["O", 0.4492, 0.254, 0.6159], ["Be", 0.075, 0.8651, 0.2775], ["Be", 0.6804, 0.0524, 0.6932], ["Be", 0.5776, 0.3715, 0.6315], ["Be", 0.8318, 0.752, 0.521], ["Be", 0.394, 0.9104, 0.8008], ["O", 0.6547, 0.7925, 0.3469], ["Be", 0.5634, 0.3205, 0.3954], ["O", 0.1579, 0.1292, 0.49], ["Be", 0.0797, 0.2023, 0.608], ["O", 0.4467, 0.6306, 0.4998], ["O", 0.961, 0.4484, 0.8348], ["O", 0.9031, 0.3002, 0.3367], ["O", 0.1017, 0.5645, 0.5893], ["O", 0.7174, 0.1963, 0.5652], ["Be", 0.7594, 0.8842, 0.3899], ["Be", 0.5906, 0.7051, 0.396], ["O", 0.0302, 0.1445, 0.6654], ["Be", 0.9685, 0.0378, 0.779], ["Be", 0.7033, 0.3489, 0.4755], ["O", 0.8622, 0.725, 0.6585], ["O", 0.1067, 0.3583, 0.2773], ["O", 0.8021, 0.025, 0.3751], ["Be", 0.9198, 0.7254, 0.3173], ["O", 0.9687, 0.1618, 0.4493], ["O", 0.8015, 0.1253, 0.6583], ["O", 0.9559, 0.296, 0.7623], ["O", 0.816, 0.7388, 0.8622], ["Be", 0.4925, 0.5648, 0.844], ["O", 0.6306, 0.8158, 0.4447], ["Be", 0.4346, 0.1496, 0.8061], ["O", 0.2535, 0.6136, 0.249], ["O", 0.5349, 0.6753, 0.647], ["Be", 0.1663, 0.7412, 0.4595], ["Be", 0.0204, 0.0264, 0.5324], ["O", 0.2208, 0.2168, 0.5932], ["O", 0.3742, 0.4314, 0.6449], ["O", 0.6396, 0.9103, 0.7014], ["O", 0.0775, 0.8393, 0.7163], ["O", 0.7232, 0.2508, 0.8195], ["O", 0.4986, 0.972, 0.5406], ["O", 0.8604, 0.8481, 0.4064], ["O", 0.0588, 0.702, 0.5085], ["Be", 0.1021, 0.4804, 0.8327], ["Be", 0.0075, 0.811, 0.6588], ["O", 0.1712, 0.1699, 0.265], ["Be", 0.7369, 0.5945, 0.8514], ["Be", 0.7901, 0.4373, 0.6893], ["O", 0.765, 0.3962, 0.3264], ["O", 0.3881, 0.5785, 0.8078], ["O", 0.1891, 0.3629, 0.72], ["Be", 0.7261, 0.9063, 0.745], ["O", 0.6897, 0.7164, 0.5348], ["Be", 0.2418, 0.2398, 0.5307], ["Be", 0.9386, 0.5294, 0.7913], ["Be", 0.5221, 0.5139, 0.3837], ["Be", 0.5991, 0.1112, 0.5326], ["Be", 0.3296, 0.2573, 0.6361], ["Be", 0.5815, 0.2176, 0.7077], ["Be", 0.2213, 0.8593, 0.6152], ["O", 0.0628, 0.8425, 0.8858], ["O", 0.0561, 0.4776, 0.6809], ["Be", 0.1053, 0.563, 0.3783], ["Be", 0.3755, 0.6735, 0.3673], ["Be", 0.5512, 0.7815, 0.8215], ["Be", 0.3052, 0.9209, 0.2852], ["O", 0.9965, 0.1348, 0.5537], ["O", 0.5426, 0.9917, 0.424], ["O", 0.0142, 0.4528, 0.4187], ["Be", 0.362, 0.228, 0.7412], ["O", 0.3583, 0.1357, 0.4319], ["Be", 0.9738, 0.4862, 0.6279], ["O", 0.5257, 0.2885, 0.829], ["Be", 0.7749, 0.0378, 0.3153], ["Be", 0.2961, 0.4459, 0.8319], ["O", 0.6368, 0.5181, 0.6098], ["O", 0.4324, 0.3842, 0.7538], ["Be", 0.1924, 0.8239, 0.7141], ["O", 0.4167, 0.9193, 0.255], ["Be", 0.2405, 0.0963, 0.2863], ["Be", 0.0149, 0.7913, 0.5518], ["Be", 0.3249, 0.3746, 0.7082], ["O", 0.2111, 0.9676, 0.2659], ["Be", 0.8095, 0.7017, 0.4096], ["Be", 0.8938, 0.5976, 0.5081], ["O", 0.302, 0.1643, 0.804], ["Be", 0.3481, 0.9351, 0.5214], ["O", 0.8622, 0.0123, 0.7405], ["O", 0.0166, 0.6728, 0.7939], ["Be", 0.3959, 0.5721, 0.649], ["O", 0.8472, 0.7429, 0.7627], ["O", 0.3326, 0.0026, 0.6391], ["O", 0.643, 0.5827, 0.7097], ["Be", 0.2702, 0.3754, 0.592], ["O", 0.6445, 0.6141, 0.4094], ["Be", 0.1755, 0.6103, 0.6486], ["O", 0.1393, 0.701, 0.3969], ["O", 0.271, 0.22, 0.6954], ["Be", 0.2165, 0.0879, 0.4401], ["Be", 0.3056, 0.4767, 0.3587], ["O", 0.2518, 0.8523, 0.8273], ["O", 0.2098, 0.7499, 0.6665], ["Be", 0.6639, 0.3324, 0.8369], ["Be", 0.0881, 0.4778, 0.4738], ["O", 0.0932, 0.1683, 0.7727], ["Be", 0.1576, 0.5068, 0.2933], ["O", 0.6163, 0.1638, 0.2728], ["Be", 0.8172, 0.3392, 0.5538], ["Be", 0.0922, 0.3067, 0.7753], ["O", 0.6303, 0.1271, 0.7252], ["O", 0.0194, 0.9772, 0.8212], ["Be", 0.9027, 0.3244, 0.4003], ["Be", 0.5526, 0.8072, 0.6616], ["Be", 0.3916, 0.9112, 0.4184], ["O", 0.9907, 0.873, 0.3211], ["O", 0.8176, 0.6459, 0.4681], ["O", 0.2806, 0.3506, 0.3351], ["O", 0.9648, 0.8856, 0.5265], ["Be", 0.747, 0.7403, 0.8049], ["Be", 0.3746, 0.0305, 0.6993], ["O", 0.2809, 0.5789, 0.6611], ["O", 0.8635, 0.4406, 0.7424], ["O", 0.1019, 0.0487, 0.3998], ["Be", 0.6562, 0.254, 0.3242], ["Be", 0.5532, 0.01, 0.2702], ["O", 0.6859, 0.4214, 0.4249], ["Be", 0.1486, 0.714, 0.819], ["Be", 0.3843, 0.1128, 0.5962], ["Be", 0.4351, 0.1446, 0.4838], ["O", 0.2051, 0.6171, 0.4884], ["Be", 0.3541, 0.8248, 0.681], ["O", 0.1398, 0.3635, 0.6106], ["Be", 0.9583, 0.852, 0.8567], ["Be", 0.5407, 0.8673, 0.4323], ["Be", 0.2254, 0.8068, 0.3597], ["Be", 0.7709, 0.4921, 0.37], ["Be", 0.6383, 0.5747, 0.5518], ["Be", 0.1842, 0.2948, 0.2895], ["Be", 0.5946, 0.5886, 0.6526], ["Be", 0.1537, 0.1014, 0.8067], ["Be", 0.6256, 0.1402, 0.4239], ["O", 0.2792, 0.8164, 0.566], ["Be", 0.3435, 0.764, 0.2753], ["Be", 0.3474, 0.6631, 0.4739], ["O", 0.3362, 0.948, 0.3614], ["Be", 0.6161, 0.1318, 0.7897], ["O", 0.393, 0.4153, 0.8593], ["Be", 0.4239, 0.8737, 0.5843], ["O", 0.894, 0.1243, 0.2778], ["O", 0.4344, 0.7538, 0.3157], ["Be", 0.7827, 0.6866, 0.7093], ["O", 0.7819, 0.2101, 0.4267], ["O", 0.2188, 0.769, 0.2983], ["Be", 0.1588, 0.6716, 0.5435], ["Be", 0.8121, 0.2073, 0.6106], ["Be", 0.6707, 0.5413, 0.458], ["Be", 0.8303, 0.6128, 0.6181], ["Be", 0.0645, 0.4118, 0.5743], ["O", 0.037, 0.5322, 0.308], ["O", 0.1969, 0.6213, 0.822], ["Be", 0.9803, 0.7592, 0.7607], ["O", 0.4542, 0.8419, 0.64], ["Be", 0.8993, 0.0978, 0.6873], ["O", 0.8408, 0.632, 0.3605], ["O", 0.8132, 0.4321, 0.5133], ["O", 0.2918, 0.878, 0.4644], ["O", 0.088, 0.8395, 0.6071], ["O", 0.6442, 0.9675, 0.2891], ["O", 0.8681, 0.5172, 0.6411], ["O", 0.9162, 0.3497, 0.5975], ["Be", 0.0004, 0.2254, 0.5076], ["Be", 0.1653, 0.4362, 0.6712], ["O", 0.3649, 0.0763, 0.5354], ["O", 0.5484, 0.7027, 0.8762], ["O", 0.443, 0.8103, 0.8076], ["O", 0.3444, 0.1656, 0.3269], ["O", 0.6501, 0.3437, 0.6778], ["O", 0.5612, 0.4882, 0.5028], ["Be", 0.0805, 0.6663, 0.2855], ["Be", 0.9623, 0.3983, 0.7244], ["O", 0.6216, 0.5739, 0.8156], ["O", 0.3149, 0.3848, 0.5285], ["O", 0.49, 0.3803, 0.3729], ["Be", 0.3667, 0.2936, 0.3445], ["O", 0.1523, 0.3873, 0.8298], ["O", 0.7557, 0.4767, 0.8574], ["O", 0.0497, 0.3675, 0.5129], ["H", 0.6063, 0.1997, 0.2395], ["H", 0.3013, 0.5844, 0.229], ["H", 0.8886, 0.1046, 0.2395], ["H", 0.1093, 0.1287, 0.2369], ["H", 0.2175, 0.8949, 0.8485], ["H", 0.6333, 0.7353, 0.8893], ["H", 0.0329, 0.7617, 0.9023], ["H", 0.834, 0.4863, 0.8716]]}, "structure_after_r2scan": {"lattice_angstrom": [[12.271, 0.0, 0.0], [-6.135, 10.627, 0.0], [0.0, 0.0, 24.478]], "sites_fractional": [["Mo", 0.0792, 0.6508, 0.0607], ["Te", 0.739, 0.3173, 0.9853], ["Te", 0.7386, 0.3174, 0.1347], ["Mo", 0.2332, 0.9786, 0.0609], ["Te", 0.9052, 0.6499, 0.9911], ["Te", 0.9049, 0.65, 0.1313], ["Mo", 0.0803, 0.1534, 0.0621], ["Te", 0.7429, 0.8208, 0.9866], ["Te", 0.7401, 0.8185, 0.1353], ["Mo", 0.2321, 0.4778, 0.0612], ["Te", 0.9084, 0.1528, 0.9896], ["Te", 0.9059, 0.1526, 0.1308], ["Mo", 0.4073, 0.8248, 0.0611], ["Te", 0.0738, 0.4852, 0.9855], ["Te", 0.071, 0.4841, 0.1355], ["Mo", 0.4071, 0.3252, 0.0599], ["Te", 0.0741, 0.9886, 0.9869], ["Te", 0.0727, 0.9843, 0.1359], ["Mo", 0.5808, 0.6516, 0.0599], ["Te", 0.2386, 0.3179, 0.9857], ["Te", 0.2427, 0.3205, 0.1358], ["Mo", 0.7345, 0.9796, 0.0603], ["Te", 0.4044, 0.6502, 0.9899], ["Te", 0.409, 0.6517, 0.1302], ["Mo", 0.5787, 0.1509, 0.0598], ["Te", 0.2414, 0.8187, 0.9863], ["Te", 0.2392, 0.8172, 0.1353], ["Mo", 0.7317, 0.4771, 0.0605], ["Te", 0.4051, 0.1507, 0.9889], ["Te", 0.4068, 0.1521, 0.1312], ["Mo", 0.9074, 0.8252, 0.0609], ["Te", 0.5734, 0.4851, 0.9846], ["Te", 0.573, 0.485, 0.1351], ["Mo", 0.9062, 0.3251, 0.0601], ["Te", 0.573, 0.9836, 0.9851], ["Te", 0.575, 0.9862, 0.1346], ["O", 0.0041, 0.7149, 0.2658], ["Be", 0.1457, 0.2055, 0.7098], ["Be", 0.4298, 0.3259, 0.8245], ["O", 0.8836, 0.6635, 0.5602], ["O", 0.4938, 0.0546, 0.8163], ["Be", 0.6057, 0.727, 0.4992], ["O", 0.6884, 0.818, 0.7964], ["Be", 0.9096, 0.4184, 0.3176], ["Be", 0.5823, 0.8316, 0.3145], ["Be", 0.9965, 0.9258, 0.375], ["Be", 0.3491, 0.6709, 0.8128], ["O", 0.5976, 0.1998, 0.4822], ["Be", 0.8787, 0.3196, 0.8048], ["O", 0.4528, 0.1606, 0.7291], ["O", 0.3519, 0.9026, 0.7318], ["O", 0.5729, 0.1973, 0.3737], ["Be", 0.9796, 0.2635, 0.2956], ["Be", 0.5766, 0.5087, 0.7589], ["O", 0.4083, 0.7536, 0.4245], ["Be", 0.4453, 0.4944, 0.5084], ["O", 0.447, 0.5735, 0.3805], ["O", 0.2373, 0.5451, 0.3566], ["Be", 0.0699, 0.1107, 0.4411], ["Be", 0.3989, 0.0974, 0.371], ["Be", 0.8514, 0.1196, 0.4184], ["O", 0.4588, 0.2526, 0.6167], ["Be", 0.0791, 0.863, 0.2736], ["Be", 0.6897, 0.0498, 0.6942], ["Be", 0.5875, 0.3708, 0.632], ["Be", 0.8417, 0.7503, 0.5215], ["Be", 0.4051, 0.9103, 0.8038], ["O", 0.6603, 0.7914, 0.3476], ["Be", 0.5719, 0.3181, 0.3951], ["O", 0.1677, 0.1277, 0.49], ["Be", 0.0877, 0.1995, 0.6088], ["O", 0.4574, 0.6286, 0.5025], ["O", 0.9718, 0.4492, 0.8351], ["O", 0.912, 0.3001, 0.3367], ["O", 0.1101, 0.563, 0.5896], ["O", 0.7296, 0.1936, 0.5642], ["Be", 0.7714, 0.8845, 0.3867], ["Be", 0.5995, 0.7048, 0.3976], ["O", 0.0398, 0.1436, 0.6666], ["Be", 0.9794, 0.0367, 0.7808], ["Be", 0.7124, 0.3482, 0.4759], ["O", 0.8752, 0.7297, 0.6588], ["O", 0.1146, 0.3572, 0.2784], ["O", 0.8135, 0.0251, 0.3721], ["Be", 0.9284, 0.7241, 0.316], ["O", 0.976, 0.1557, 0.4496], ["O", 0.8102, 0.1218, 0.6588], ["O", 0.9658, 0.2954, 0.7629], ["O", 0.8264, 0.7385, 0.8634], ["Be", 0.502, 0.5629, 0.8448], ["O", 0.639, 0.8134, 0.4467], ["Be", 0.4459, 0.1497, 0.8081], ["O", 0.2567, 0.6127, 0.2503], ["O", 0.5456, 0.6737, 0.648], ["Be", 0.1743, 0.7491, 0.4586], ["Be", 0.029, 0.0242, 0.5332], ["O", 0.2296, 0.2142, 0.5937], ["O", 0.3814, 0.4283, 0.6449], ["O", 0.6493, 0.9079, 0.7036], ["O", 0.0899, 0.842, 0.7169], ["O", 0.7342, 0.2499, 0.8202], ["O", 0.5091, 0.97, 0.5413], ["O", 0.8701, 0.847, 0.4046], ["O", 0.0702, 0.7019, 0.5078], ["Be", 0.1128, 0.4817, 0.8334], ["Be", 0.0211, 0.8157, 0.6595], ["O", 0.173, 0.1649, 0.2673], ["Be", 0.7465, 0.5942, 0.8524], ["Be", 0.801, 0.4393, 0.6902], ["O", 0.7733, 0.395, 0.326], ["O", 0.3991, 0.5793, 0.808], ["O", 0.1997, 0.362, 0.7205], ["Be", 0.7357, 0.9067, 0.748], ["O", 0.7005, 0.7145, 0.5359], ["Be", 0.2511, 0.2369, 0.5312], ["Be", 0.9487, 0.5305, 0.7921], ["Be", 0.5317, 0.5127, 0.3827], ["Be", 0.6099, 0.109, 0.5322], ["Be", 0.3388, 0.2555, 0.6366], ["Be", 0.5928, 0.2172, 0.7083], ["Be", 0.2322, 0.8576, 0.6159], ["O", 0.0713, 0.8377, 0.8893], ["O", 0.0669, 0.4766, 0.6817], ["Be", 0.1143, 0.5648, 0.3793], ["Be", 0.3825, 0.6727, 0.3692], ["Be", 0.5612, 0.7796, 0.8251], ["Be", 0.3018, 0.911, 0.27], ["O", 0.0049, 0.1325, 0.5545], ["O", 0.5525, 0.99, 0.4257], ["O", 0.022, 0.4531, 0.4192], ["Be", 0.3732, 0.2271, 0.7417], ["O", 0.3702, 0.139, 0.4323], ["Be", 0.9841, 0.4857, 0.629], ["O", 0.5377, 0.2895, 0.8292], ["Be", 0.7819, 0.0373, 0.3126], ["Be", 0.3063, 0.4465, 0.8318], ["O", 0.6421, 0.5149, 0.6102], ["O", 0.4436, 0.3843, 0.7536], ["Be", 0.2029, 0.8229, 0.7152], ["O", 0.422, 0.9135, 0.2516], ["Be", 0.2466, 0.0939, 0.2851], ["Be", 0.0263, 0.7914, 0.5518], ["Be", 0.3349, 0.3729, 0.7084], ["O", 0.2146, 0.9667, 0.26], ["Be", 0.8191, 0.7007, 0.4092], ["Be", 0.9033, 0.596, 0.5081], ["O", 0.3137, 0.1639, 0.8049], ["Be", 0.3585, 0.9345, 0.5232], ["O", 0.8723, 0.0124, 0.7426], ["O", 0.028, 0.6748, 0.7946], ["Be", 0.4064, 0.5703, 0.6487], ["O", 0.8593, 0.7466, 0.7634], ["O", 0.3443, 0.0008, 0.64], ["O", 0.6569, 0.5839, 0.7104], ["Be", 0.2787, 0.373, 0.5922], ["O", 0.6538, 0.6126, 0.4091], ["Be", 0.1862, 0.61, 0.6486], ["O", 0.1524, 0.7055, 0.3965], ["O", 0.2806, 0.2181, 0.6962], ["Be", 0.2274, 0.0868, 0.4404], ["Be", 0.3149, 0.4756, 0.3589], ["O", 0.2623, 0.8535, 0.8294], ["O", 0.2202, 0.7489, 0.6673], ["Be", 0.6758, 0.3329, 0.8378], ["Be", 0.0958, 0.4743, 0.4743], ["O", 0.1038, 0.1674, 0.7739], ["Be", 0.1648, 0.5046, 0.2944], ["O", 0.6227, 0.1622, 0.2722], ["Be", 0.8283, 0.3373, 0.5537], ["Be", 0.1022, 0.3072, 0.7759], ["O", 0.64, 0.1252, 0.7261], ["O", 0.0311, 0.9762, 0.823], ["Be", 0.911, 0.3239, 0.4005], ["Be", 0.5629, 0.8052, 0.6634], ["Be", 0.4007, 0.9143, 0.4204], ["O", 0.9993, 0.8722, 0.319], ["O", 0.8271, 0.6448, 0.4681], ["O", 0.2911, 0.3503, 0.3346], ["O", 0.9746, 0.884, 0.5264], ["Be", 0.7595, 0.7429, 0.8066], ["Be", 0.3859, 0.029, 0.7006], ["O", 0.2912, 0.5773, 0.6601], ["O", 0.8745, 0.4419, 0.743], ["O", 0.112, 0.0443, 0.4001], ["Be", 0.6634, 0.2523, 0.3231], ["Be", 0.5582, 0.0071, 0.2683], ["O", 0.6947, 0.4197, 0.4249], ["Be", 0.1592, 0.7154, 0.8204], ["Be", 0.3952, 0.1115, 0.5973], ["Be", 0.4454, 0.1456, 0.4845], ["O", 0.2146, 0.6084, 0.4901], ["Be", 0.3649, 0.8242, 0.682], ["O", 0.1481, 0.3609, 0.6106], ["Be", 0.969, 0.8512, 0.8593], ["Be", 0.5486, 0.8646, 0.4347], ["Be", 0.2377, 0.8135, 0.3584], ["Be", 0.7791, 0.4909, 0.3696], ["Be", 0.647, 0.5722, 0.5526], ["Be", 0.1917, 0.2929, 0.29], ["Be", 0.6082, 0.5901, 0.6533], ["Be", 0.1656, 0.1011, 0.808], ["Be", 0.6353, 0.1383, 0.4237], ["O", 0.2902, 0.814, 0.567], ["Be", 0.3505, 0.7616, 0.2756], ["Be", 0.3566, 0.6586, 0.476], ["O", 0.348, 0.9489, 0.3663], ["Be", 0.627, 0.1302, 0.7909], ["O", 0.4013, 0.4135, 0.8593], ["Be", 0.4353, 0.8709, 0.5848], ["O", 0.8993, 0.1246, 0.2748], ["O", 0.4397, 0.7537, 0.3175], ["Be", 0.7959, 0.6902, 0.71], ["O", 0.7915, 0.2072, 0.4263], ["O", 0.2253, 0.7727, 0.297], ["Be", 0.1691, 0.6684, 0.5426], ["Be", 0.8214, 0.205, 0.6113], ["Be", 0.6799, 0.5402, 0.458], ["Be", 0.8503, 0.6191, 0.6192], ["Be", 0.0717, 0.4087, 0.5748], ["O", 0.0457, 0.5332, 0.3097], ["O", 0.2077, 0.6227, 0.8229], ["Be", 0.9927, 0.7629, 0.7616], ["O", 0.4655, 0.8406, 0.6412], ["Be", 0.9083, 0.0956, 0.6886], ["O", 0.8512, 0.6315, 0.3601], ["O", 0.8233, 0.431, 0.5136], ["O", 0.3009, 0.8792, 0.4666], ["O", 0.0994, 0.8399, 0.6072], ["O", 0.6495, 0.9644, 0.2879], ["O", 0.8813, 0.5205, 0.6427], ["O", 0.9242, 0.3484, 0.5994], ["Be", 0.0058, 0.2203, 0.5079], ["Be", 0.1756, 0.4347, 0.6715], ["O", 0.3763, 0.0762, 0.5363], ["O", 0.5565, 0.6968, 0.8788], ["O", 0.4545, 0.8109, 0.8118], ["O", 0.3512, 0.1617, 0.326], ["O", 0.6615, 0.3432, 0.678], ["O", 0.571, 0.4862, 0.5031], ["Be", 0.0878, 0.6649, 0.2845], ["Be", 0.9723, 0.3981, 0.7252], ["O", 0.6317, 0.5734, 0.816], ["O", 0.3229, 0.3819, 0.5284], ["O", 0.5018, 0.3799, 0.3703], ["Be", 0.3763, 0.2917, 0.3432], ["O", 0.1628, 0.3886, 0.8297], ["O", 0.7675, 0.4778, 0.8572], ["O", 0.0518, 0.3619, 0.5132], ["H", 0.6508, 0.2046, 0.2374], ["H", 0.2962, 0.5843, 0.2243], ["H", 0.8874, 0.1125, 0.2356], ["H", 0.1047, 0.119, 0.2421], ["H", 0.2281, 0.8949, 0.8516], ["H", 0.6419, 0.7295, 0.8915], ["H", 0.0384, 0.7529, 0.902], ["H", 0.845, 0.4876, 0.8726]]}, "definitions": "The barrier for holes is the channel's valence edge less the insulator's, and that for electrons is the insulator's conduction edge less the channel's. By our own rule, the glass's valence edge passes over one filled level for every 20 anions, which in oxides usually puts it 0.2 to 0.7 eV under the highest, and with nitrogen can put it further. Its conduction edge passes over up to as many empty levels that are spread over fewer than ten atoms.", "run_times": ["r²SCAN and HSE06 on the channel in our DFT code, 2 runs (3 to 12 atoms): 17 to 235 s each on 16 vCPUs (AMD EPYC, Intel Xeon).", "melt, quench and vibrations of the glass with PET-MAD, 6 runs (152 atoms): 3,662 to 5,825 s each on 4 vCPUs (AMD EPYC).", "r²SCAN relaxation of the glass in our DFT code, 6 runs (152 atoms): 61 to 230 s each on 16 vCPUs (AMD EPYC, Intel Xeon).", "levels of the glass in our DFT code, once with HSE06 and twice with dielectric-dependent PBE0, 6 runs (152 atoms): 126 to 235 s each on 16 vCPUs (AMD EPYC, Intel Xeon).", "melt and quench of the film with PET-MAD, 16 runs (220 atoms): 1,526 to 5,645 s each on 4 vCPUs (AMD EPYC, Intel Xeon).", "relaxation of the sheet on the film with PET-MAD and D3, 16 runs (256 atoms): 835 to 1,435 s each on 4 vCPUs (AMD EPYC).", "r²SCAN+rVV10 relaxation of the stack in our DFT code, 16 runs (256 atoms): 81 to 168 s each on 16 vCPUs (AMD EPYC)."]}